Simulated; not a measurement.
{"formula": "Zr2Si", "space_group": "I4/mcm", "property": "dilute substitutional solute", "of": {"solute": "Hf"}, "method": {"name": "r²SCAN supercell, relaxed in a fixed cell and corrected for its strain", "program": "dft", "known_error": "In pure non-magnetic metals, plain r²SCAN missed 22 measured heats of solution by 0.13 eV on average and up to 0.5, 32 changes of volume by 0.6 Å³ and up to 3.8, with transition metals' the worst, and 18 bindings with a vacancy by 0.07 eV and up to 0.2, and all three heats at saturation were 0.3 to 0.7 eV too high; no compound was checked."}, "notes": ["One atom of Hf took the place of one of Zr or Si in a supercell of 48 atoms that repeats every 10.6 Å, and the atoms were relaxed in the fixed cell. Each of two unlike sites was calculated."], "values": {"replaces": "Zr", "heat_of_solution_from_its_element_eV": -0.24, "chemical_potential_of_the_replaced_atom_for_that_heat_from_its_element_eV": -0.32, "heat_of_solution_at_saturation_eV": 0.02, "change_of_volume_Å3_per_solute_atom": -1.4, "strongest_binding_with_a_neighbouring_vacancy_that_is_not_rare_at_that_chemical_potential_eV": -0.01, "that_vacancy_is_of": "Si"}, "structure": {"cell": {"a": 6.628, "c": 5.298}, "sites": [["Zr", "8h", 0.1575, 0.6575, 0], ["Si", "4a", 0, 0, 0.25]], "relaxed_in": "r²SCAN", "starting_structure": "a measured one from the Crystallography Open Database"}, "ground_state": {"method": "r²SCAN", "program": "dft", "energy_above_hull_meV_per_atom": 0, "magnetic_order": "none"}, "notes_on_the_results": {"notes": ["Its heat of solution on Zr is −0.24 eV, counted from hcp Hf (space group P6_3/mmc), so dissolving it gives off heat. That is for the growth of the host that favours the solute most, with a chemical potential, counted from the element at 0 K, of −0.32 eV for Zr, in equilibrium with solid Zr₃Si₂ from the Materials Project. The heat would be 1.40 eV on Si, in the growth that favours each. So those differences needn't be site preferences. The Hf prefers the site of Zr to that of Si by 2.29 eV where the host is grown poorest in Zr, and the site of Zr to that of Si by 1.33 eV where it is poorest in Si. At saturation the heat on Zr is 0.02 eV, with chemical potentials, counted from the elements at 0 K, of −0.26 eV for Hf and −0.32 eV for Zr, in equilibrium with solid Hf₂Si from the Materials Project. With little or no cost even then, it may dissolve far beyond the dilute limit, or form a compound that isn't listed.", "With the Hf on Zr, relaxing moves the nearest atoms: 4 Si by 0.01 Å inwards; 7 Zr by 0.01 Å inwards. The Hf stays on the site, and as nearest neighbours has 4 Si at 2.82 Å and 7 Zr at 2.96 to 3.36 Å. By the cell's stress and the host's bulk modulus, each atom of Hf would shrink the crystal by 1.4 Å³, or 7% of a mean atom's volume. This state has no moments, and no run started with one on the solute.", "On Si the Hf would change the volume by +10.8 Å³, and has 2 Si at 2.71 Å and 8 Zr at 2.91 Å.", "Its binding energy with a vacancy of Si at 2.83 Å is −0.01 eV, which is too little to tell from none. There the Hf, which is on Zr, hardly moves towards the empty site or away. With other neighbours it is −0.01 eV for Zr at 3.53 Å, −0.01 eV for Zr at 3.53 Å, −0.02 eV for Zr at 3.17 Å and −0.03 eV for Zr at 3.37 Å, and no more for the rest. Each is counted from the solute and the vacancy in cells of their own, with every cell corrected for its strain. A lone vacancy takes 1.79 eV on Si and 4.19 eV on Zr, in the growth for which the heat of solution is given. A kind that takes over 0.3 eV more than the cheapest is rare, and its binding doesn't count.", "No site between the atoms was calculated. Each cell was relaxed again after the Hf, or a lone vacancy's neighbour, had been pushed 0.3 Å off its place, so that no symmetry could hold it. That gained no more than 0.02 eV. A lower form may still have been missed. Zero-point motion and the entropy of vibrations are left out."]}, "run_times": {"this_property": ["Choice of a supercell: 3 s on 16 vCPUs (AMD EPYC).", "r²SCAN single point, 3 runs (6 atoms, 1,536 k-points): 14 to 15 s each on 4 vCPUs (AMD EPYC), summing to 43 s.", "r²SCAN single point, 20 runs: from 36 s (47 atoms, 3×3×3 k-mesh, spin-polarised) to 11 min (47 atoms, 192 k-points, spin-polarised) on 16 vCPUs (AMD EPYC), summing to 68 min.", "r²SCAN relaxation in a fixed cell, 36 runs (3×3×3 k-mesh): from 23 s (48 atoms, 4 steps) to 3.1 min (47 atoms, spin-polarised, 5 steps) on 16 vCPUs (AMD EPYC), summing to 44 min.", "Together these used 30 vCPU-hours.", "Its runs, timed or not, include those on the perfect crystal, but not any shared ones behind its elements' energies and its competing phases."]}}